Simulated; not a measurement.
{"formula": "Sr3S2I2", "space_group": "C2/m", "property": "refractive index and optical absorption", "method": {"name": "r²SCAN+rVV10 by independent particles, moved to HSE06's gap, without excitons, local fields, phonons or spin–orbit coupling", "program": "dft", "known_error": "In our tests on 54 crystals with direct gaps over 1.2 eV, it missed the refractive index measured below the gap by 3% on average, while Abbe numbers were about a quarter too high, and absorption near the edge was often only half the measured."}, "notes": ["If p, d or f levels of I form a band edge, spin–orbit coupling mixes them, which can brighten a weak or forbidden transition, though not one that parity forbids, and can shrink the spread between polarisations.", "The onsets share the error of HSE06's gap. In our tests on 150 semiconductors to which it gave 1 to 4 eV, HSE06 missed the measured gap by 0.3 eV on average, and was up to about 1 eV too narrow in ionic ones.", "Coordinates of k are in the reciprocal axes of the conventional cell.", "The remaining notes are on the crystal's structure and ground state.", "The gap in r²SCAN+rVV10 is typically 20 to 30% too narrow, by our tests."], "caution": "Some of these results are doubtful; see the notes after them.", "values": {"refractive_index_at_long_wavelengths": 1.96, "electronic_permittivity": 3.83, "refractive_index_at_589_nm": 2.02, "refractive_index_at_589_nm_by_polarisation": {"at 29° from a": 2.01, "along b": 2.02, "at 21° from c": 2.02}, "birefringence_at_long_wavelengths": 0.011, "birefringence_at_589_nm": 0.012, "abbe_number": 22, "onset_of_direct_absorption_at_1_per_μm_eV": 4.38, "onset_above_band_gap_eV": 0.43, "onset_of_direct_absorption_at_10_per_μm_eV": 4.64, "direct_absorption_at_589_nm_per_μm": 0, "efficiency_of_an_ideal_solar_cell_0.5_μm_thick_by_direct_absorption_percent": 0.0}, "structure": {"cell": {"a": 14.441, "b": 4.281, "c": 8.089, "beta": 97.75}, "sites": [["Sr", "2a", 0, 0, 0], ["Sr", "4i", 0.234, 0, 0.7757], ["S", "4i", 0.3691, 0, 0.0828], ["I", "4i", 0.1226, 0, 0.3832]], "relaxed_in": "r²SCAN+rVV10", "starting_structure": "a calculated one from the Alexandria database"}, "ground_state": {"method": "r²SCAN+rVV10", "program": "dft", "energy_above_hull_meV_per_atom": 64, "magnetic_order": "none"}, "notes_on_the_results": {"notes": ["Every transition is moved up by 0.62 eV, which makes the least direct gap 4.24 eV, as in HSE06. The band gap in HSE06 is 3.95 eV, and without phonons nothing is absorbed between the two.", "The transition across r²SCAN+rVV10's least direct gap, at the zone-boundary point k = (1, 0, 0), is forbidden or nearly so: its Kane energy 2|p|²/m is under 0.01 eV. The first transition at that point whose mean Kane energy is 1 eV or more lies 0.17 eV higher.", "Some polarisation reaches 1 per μm at 4.31 eV, and at 4.75 eV all of them do, a spread of 0.44 eV. The first polarisation lies along b and the last at 32° from c, 90° apart.", "Up to 11 eV, the mean ε₂, smoothed by 0.1 eV, has a peak of 6.3 at 7.3 eV.", "Spin–orbit coupling, which is left out, narrows the least direct gap by 0.14 eV, and may move the onsets by as much."]}, "run_times": {"this_property": ["HSE06 single point with band energies (7 atoms, 30 k-points, bands at 5 k-points): 14 s on 16 vCPUs (Intel Xeon).", "r²SCAN+rVV10 single point with independent-particle optics (7 atoms, 80 k-points, 96 bands, k·p interpolation between the k-points): 1.7 min on 4 vCPUs (Intel Xeon).", "r²SCAN+rVV10 single point with independent-particle optics (7 atoms, 80 k-points, 1 k-point for the optics, 36 empty bands): 41 s on 4 vCPUs (Intel Xeon).", "Together these used 13 vCPU-minutes."]}}